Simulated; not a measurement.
{"formula": "LaScO3", "space_group": "Pnma", "property": "the gap in a hybrid whose exact exchange follows the crystal's screening at every distance", "method": {"name": "a range-separated dielectric-dependent hybrid, starting from the crystal as relaxed in r²SCAN", "program": "dft", "run_in": "DD-RSH-CAM with spin–orbit coupling", "in_general": "DD-RSH-CAM (Chen et al., 2018, Phys. Rev. Materials 2, 073803) has full exact exchange at short range, and at long range a share 1/ε∞, by r²SCAN. Elements beyond Ni bring spin–orbit coupling, except beside some lanthanides. Zero-point motion is omitted. On 37 semiconductors without O or Cu, at measured cells, its mean error was 0.16 eV, and plain HSE06's 0.22. Many oxides' gaps are 0.5 to 1 eV too wide. The DFT code gives the permittivity, the screening and the levels. Our own scripts fit the range, and find the band edges, taking levels between the k-mesh's points from a like hybrid of shorter range."}, "notes": ["The DFT code calculated the crystal as relaxed in r²SCAN, with no atom moved, and made its orbitals self-consistent in the dielectric-dependent hybrid DD-RSH-CAM. Here its share of exact exchange falls from 100% at short range to 21.6% at long range, and the rest is PBE's. The share is half way down when two electrons are 0.33 Å apart."], "structure": {"cell": {"a": 5.796, "b": 8.097, "c": 5.678}, "sites": [["La", "4c", 0.0438, 0.25, 0.4891], ["Sc", "4a", 0, 0, 0], ["O", "4c", 0.4679, 0.25, 0.598], ["O", "8d", 0.2042, 0.5522, 0.7043]], "relaxed_in": "r²SCAN", "starting_structure": "a measured one from the Crystallography Open Database"}, "values": {"band_gap_by_DD-RSH-CAM_in_eV": 7.19, "excess_of_the_least_direct_gap_over_the_band_gap_by_DD-RSH-CAM_in_eV": 0, "electronic_permittivity_by_r²SCAN": 4.63, "inverse_range_of_the_screening_in_Å⁻¹": 1.44}, "notes_on_the_results": {"notes": ["The share at long range is the inverse of the electronic permittivity, which by perturbation theory in r²SCAN is 4.63, the mean of the principal values 4.54, 4.63 and 4.71.", "The inverse range, μ = 1.44 Å⁻¹, is fitted to the screening, as calculated at 1096 wavevectors in the random-phase approximation on r²SCAN's bands.", "Band gap in DD-RSH-CAM, with spin–orbit coupling: 7.19 eV, direct, at Γ. Without the coupling the band gap is 7.22 eV."]}, "run_times": {"this_calculation": ["r²SCAN DFPT permittivity and Born charges with their ground state (20 atoms, 36 k-points, further k-points of its own for the field's response): 14 s on 16 vCPUs (AMD EPYC).", "RPA@r²SCAN dielectric matrix at one q-point with its ground state (20 atoms, 2 k-points, 1,112 empty bands, 150 eV screening cutoff): 23 s on 16 vCPUs (AMD EPYC).", "DD-RSH-CAM single point (20 atoms, 24 k-points): 59 s on 16 vCPUs (AMD EPYC).", "DD-RSH-CAM's screened stand-in single point with band energies (20 atoms, 24 k-points, bands at 6 k-points): 2.1 min on 16 vCPUs (AMD EPYC).", "r²SCAN+SOC single point with band energies (20 atoms, 24 k-points, with a search for the band edges over many further k-points): 14 s on 16 vCPUs (AMD EPYC).", "DD-RSH-CAM+SOC single point (20 atoms, 24 k-points): 10 min on 16 vCPUs (AMD EPYC).", "Together these used 3.8 vCPU-hours."]}}